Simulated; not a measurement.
{"formula": "FrH2Cl3", "space_group": "C2/c", "property": "spin–orbit splittings at the band edges", "method": {"name": "r²SCAN with spin–orbit coupling", "program": "dft", "known_error": "In our tests on 11 semiconductors with no atom heavier than tellurium, r²SCAN's split-off energies were typically 5% under the measured ones (in Carrier and Wei, arXiv:cond-mat/0403409), while its gaps are usually too narrow, and its spin splittings have had only one test against measurement (Sakano et al., arXiv:1205.3005)."}, "notes": ["The bands, and so the gap, were made self-consistent with spin–orbit coupling, with no atom moved.", "The crystal has an inversion, which with time reversal keeps every level twofold, so no band's spins are split.", "The remaining notes are on the crystal's structure and ground state.", "Nearly all the compounds of Fr from which the hull is built are copies of like elements' compounds, so a missing competing phase is likelier than usual.", "The gap of a halide in r²SCAN+rVV10 is typically 25 to 35% too narrow, by our tests."], "caution": "The crystal's structure or ground state is in some doubt; see the notes after the results.", "structure": {"cell": {"a": 11.575, "b": 8.16, "c": 7.394, "beta": 123.17}, "sites": [["Fr", "4e", 0, 0.2014, 0.25], ["H", "8f", 0.127, 0.3724, 0.7603], ["Cl", "4e", 0, 0.7709, 0.25], ["Cl", "8f", 0.2082, 0.4788, 0.731]], "relaxed_in": "r²SCAN+rVV10", "starting_structure": "a guess, made by putting other elements into another crystal's structure, with its cell estimated from like compounds, by learned potentials and a fit to DFT's volumes"}, "values": {"r²SCAN_gap_without_the_coupling_eV": 5.93, "r²SCAN_gap_with_the_coupling_eV": 5.92, "valence_top_at": "Γ", "conduction_bottom_at": "Γ", "valence_spin_splitting_meV": 0, "valence_spin_splitting_coefficient_α_eV_Å": 0, "conduction_spin_splitting_meV": 0, "conduction_spin_splitting_coefficient_α_eV_Å": 0}, "ground_state": {"method": "r²SCAN+rVV10", "program": "dft", "energy_above_hull_meV_per_atom": 0, "magnetic_order": "none"}, "notes_on_the_results": {"notes": ["Without the coupling, neither edge is a threefold level that lies clear of the other bands, so no split-off energy is given.", "The remaining notes are on the crystal's structure and ground state.", "The crystal's relaxation moved far from the starting structure."]}, "run_times": {"this_property": ["r²SCAN single point, 2 runs (12 atoms): 8 s (36 k-points) and 19 s (144 k-points) on 4 vCPUs (AMD EPYC).", "r²SCAN single point with band energies (12 atoms, 36 k-points, bands at 60 k-points): 6 s on 16 vCPUs (AMD EPYC).", "r²SCAN single point with band energies (12 atoms, 36 k-points, bands at 5 k-points): 7 s on 4 vCPUs (AMD EPYC).", "r²SCAN+SOC single point with band energies (12 atoms, 36 k-points, with a search for the band edges over many further k-points): 96 s on 16 vCPUs (AMD EPYC).", "Together these used 29 vCPU-minutes."]}}